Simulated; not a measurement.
{"material": "amorphous SiO₂/largely crystalline HfO₂ with an oxide layer of Zr, at 10.9×10¹⁴ cations/cm²", "family": "thinner and thicker dipole layers between amorphous silica and largely crystalline hafnia", "design": {"dopant": "Zr", "codopant": null, "share": 50, "cations": 12}, "added_cations_1e14_per_cm2": {"Zr": 10.88}, "method": "Learned potentials made this structure. NEP89 quenched the two films, and PET-MAD relaxed them, and then, with every mass set to 25 u, melted the middle of the stack at 5000 K, held it at 3200 K for 4.5 ps, cooled it to 1400 K in 9 ps and then to 100 K, and relaxed it. r²SCAN at 500 eV (PAW, Γ point, dipole correction) then relaxed it for up to 12 steps, towards 0.12 eV/Å. Atoms tagged 0 stayed where the potentials put them, and those tagged 2 moved as one body. The undoped stacks' and crystalline oxides' values were calculated beforehand in the DFT code, with the same PAW files. A threshold shift is the vacuum step of a blank, which is the same stack with a layer of HfO₂, less this stack's. The blank's layer has as many cations as this one. What HSE06 adds to the blank is taken from a blank with eight. No cell was tested for whether bonds still join the silica to the hafnia.", "check_against_measurements": "At this dose the method failed its check. With La, Al and Y, mean shifts from the blank were 0.37 V off, where predicting no shift gives 0.29, though the three came out in the measured order. From the stack with no layer, which wasn't the check's zero, they were 0.20 V off. The measured values were interpolated or scaled from other doses, and the other elements and quantities are unchecked at this one. No measured shift was compared for Zr.", "limits": "There is no silicon channel, gate metal or fixed charge, and the layer was put at the interface by hand. The potentials have no explicit long-range electrostatics. PET-MAD's energies favour large dipoles more than r²SCAN's do, so it probably exaggerates differences between layers. The slab's free faces can set its gap. The melt's height is fixed by an assumed volume for each oxide, which the added thickness mostly repeats.", "note": "This is one small glass. Its step scatters from glass to glass by 0.6 to 1.2 V, depending on the layer, so only the mean of many is a prediction. A state's shares are as the DFT code divides it among the atoms, and another division would give other shares.", "zero_of_the_shifts": "The blank only adds HfO₂ to HfO₂, which should shift nothing, yet its vacuum step lies 0.41 ± 0.05 V from that of the stack with no layer, for an unknown cause. So the zero of these shifts is unsure by about that much, and those from the blank were mostly more negative than the measured ones. This layer's mean shift is negative from the blank and positive from the stack with no layer, so the calculation doesn't show which way it moves a threshold.", "threshold_shift_of_all_cells_V": {"mean": -0.118, "standard_error": 0.066, "cells": 128, "mean_from_the_stack_with_no_layer": 0.292}, "r2SCAN": {"vacuum_step_hafnia_less_silica_eV": -2.044, "slab_gap_eV": 4.329, "highest_filled_state_shares": {"O": 0.96, "Si": 0.01, "Hf": 0.01, "Zr": 0.03}, "lowest_empty_state_shares": {"O": 0.4, "Si": 0.0, "Hf": 0.6, "Zr": 0.0}, "threshold_shift_V": -0.085, "largest_force_left_eV_per_angstrom": 0.094, "dopants": {"Zr": {"effective_coordination_number": 5.26, "oxygen_bond_angstrom": 2.08, "share_of_its_oxygens_on_Si": 0.29, "share_of_its_oxygens_on_Hf": 0.39}}, "Si_O_Si_bridges": 43, "oxygens_on_one_Si": 10, "O_O_bonds": 0}, "structure_from_the_learned_potentials": {"cell_angstrom": [10.5, 10.5, 31.0], "elements": "O Si O O O O O O O O O O O Si Si Si O O Si Si O O O O Si Si O Si Si O Si O Si O O O O Si O Si Si O O O Si O O O O O Si O O O O O O O Si O Si O Si O O Si Si Si Si O O O O Hf O O O Hf O O O Hf O O Hf O O Hf Hf O O Hf O O O O Hf O O O O Hf Hf O Hf O Hf Hf O Hf O O O Hf O O Hf O O Hf O O O Hf Hf O Hf O O O O Hf Hf O O Hf O O O O O Hf O O O O O O O Zr Zr O Zr O Zr Zr O Zr O O O O Zr O O O O O Zr O Zr O O Zr O O O Zr O Zr", "tags": "100110001110111100110010000011100110110001111101011010011110000111001100121121222111221122211111122121222221211212221121221121112212211221112221111111111111111111111111111111111111", "positions_angstrom": [[8.074, 0.053, 11.373], [8.002, 7.991, 6.295], [7.133, 3.147, 7.666], [7.966, 6.486, 9.666], [7.528, 4.171, 12.073], [8.863, 3.274, 5.758], [6.727, 7.056, 5.908], [1.797, 2.548, 8.745], [9.6, 9.126, 12.998], [0.626, 4.462, 9.818], [3.196, 4.225, 13.977], [3.029, 1.208, 6.831], [1.357, 9.414, 11.758], [6.612, 0.753, 11.302], [8.732, 4.308, 13.192], [3.23, 3.851, 12.399], [7.755, 9.486, 5.633], [6.931, 1.698, 5.409], [5.991, 4.671, 11.979], [0.536, 2.363, 12.24], [6.109, 5.636, 8.041], [7.339, 0.576, 7.769], [8.972, 5.862, 13.558], [2.779, 5.827, 8.647], [5.842, 5.8, 6.454], [6.678, 1.872, 8.536], [9.803, 2.257, 8.214], [6.895, 0.259, 6.211], [4.752, 9.112, 9.765], [1.424, 6.936, 10.63], [2.246, 8.078, 11.43], [10.271, 7.116, 8.426], [10.006, 3.238, 6.895], [5.353, 2.048, 15.925], [5.72, 5.754, 13.19], [5.298, 10.439, 6.213], [4.823, 3.533, 12.103], [5.625, 5.937, 14.771], [10.113, 4.796, 7.341], [2.876, 5.554, 7.047], [8.895, 7.682, 9.084], [5.741, 5.443, 10.595], [6.937, 6.648, 15.421], [5.533, 10.227, 10.637], [8.531, 9.061, 11.687], [10.134, 3.597, 12.753], [8.03, 8.326, 7.88], [2.836, 4.911, 11.228], [1.516, 6.285, 6.462], [2.136, 2.646, 12.232], [0.541, 9.925, 13.047], [4.183, 9.732, 8.378], [6.256, 1.052, 12.857], [0.881, 2.665, 6.246], [4.234, 6.1, 6.323], [9.287, 8.608, 10.333], [2.029, 7.424, 16.089], [3.492, 8.566, 10.574], [1.905, 5.495, 10.031], [3.01, 3.944, 6.853], [10.464, 6.344, 7.002], [6.355, 4.455, 5.639], [4.367, 0.51, 7.416], [5.527, 4.537, 15.557], [0.043, 2.033, 10.724], [6.362, 6.372, 9.452], [2.219, 2.569, 7.165], [7.271, 3.165, 6.053], [0.366, 2.866, 9.405], [5.71, 7.85, 9.458], [9.401, 7.14, 5.996], [5.075, 1.674, 8.319], [7.321, 2.109, 21.925], [9.101, 10.118, 25.163], [3.827, 9.983, 21.744], [0.32, 1.549, 21.972], [5.601, 8.654, 23.77], [9.069, 5.904, 21.439], [2.101, 0.877, 23.583], [2.102, 3.403, 23.771], [7.352, 0.912, 25.539], [7.532, 8.656, 20.003], [2.346, 4.687, 19.619], [0.416, 5.385, 18.091], [7.35, 7.536, 24.059], [3.85, 6.162, 25.531], [5.718, 7.65, 20.232], [3.861, 3.345, 20.092], [2.102, 10.12, 25.164], [3.852, 8.97, 25.591], [9.099, 0.872, 23.58], [5.483, 0.614, 21.468], [7.34, 4.809, 21.709], [2.243, 7.206, 19.912], [8.163, 3.5, 14.46], [9.502, 9.701, 20.496], [7.29, 3.405, 20.194], [3.852, 0.912, 25.534], [2.102, 8.653, 23.772], [7.361, 7.737, 18.041], [5.602, 6.129, 23.578], [2.177, 5.83, 21.463], [3.851, 2.287, 24.064], [9.101, 3.398, 23.775], [5.602, 4.871, 25.16], [7.348, 3.722, 25.59], [3.85, 7.538, 24.061], [0.346, 3.851, 19.42], [7.35, 8.97, 25.586], [3.884, 8.566, 20.143], [3.784, 2.082, 21.827], [0.353, 3.719, 25.59], [7.528, 7.33, 21.883], [5.602, 10.121, 25.163], [9.103, 8.649, 23.772], [0.349, 6.16, 25.54], [8.938, 0.836, 21.499], [3.828, 7.276, 21.889], [9.105, 6.122, 23.579], [2.152, 0.833, 21.442], [2.096, 6.126, 23.581], [3.852, 3.721, 25.589], [0.386, 4.765, 21.382], [0.448, 8.386, 20.106], [0.351, 7.532, 24.065], [2.344, 10.004, 17.005], [5.621, 5.989, 21.442], [7.177, 10.05, 21.492], [0.352, 8.969, 25.591], [7.351, 6.163, 25.531], [3.176, 4.851, 17.008], [2.101, 4.87, 25.163], [7.35, 2.285, 24.065], [0.388, 7.325, 21.864], [1.204, 9.418, 14.437], [0.352, 2.284, 24.064], [5.601, 3.404, 23.769], [5.011, 10.178, 19.546], [3.864, 4.738, 21.687], [1.943, 2.169, 19.893], [5.604, 0.878, 23.582], [9.102, 4.869, 25.163], [0.349, 0.91, 25.535], [9.019, 2.116, 19.947], [3.84, 2.185, 18.173], [7.05, 9.137, 15.081], [5.614, 2.072, 20.061], [6.87, 1.925, 10.152], [0.105, 2.524, 17.93], [9.146, 6.44, 17.686], [5.612, 1.096, 18.082], [2.756, 7.53, 12.866], [3.632, 3.405, 15.771], [4.125, 7.672, 18.085], [2.375, 6.41, 17.835], [8.858, 1.235, 17.92], [7.534, 10.454, 18.771], [7.2, 3.388, 16.135], [8.908, 4.677, 19.704], [7.495, 8.07, 12.38], [5.411, 10.036, 16.82], [7.104, 2.693, 18.169], [8.3, 7.619, 14.242], [2.142, 2.153, 15.991], [1.882, 9.819, 20.112], [9.515, 7.672, 15.976], [4.319, 9.894, 14.323], [8.25, 4.891, 16.993], [3.113, 8.384, 14.569], [9.114, 7.239, 19.812], [5.841, 8.121, 16.807], [7.851, 1.353, 16.174], [0.292, 1.002, 13.087], [1.85, 1.294, 17.699], [5.567, 4.618, 19.844], [0.498, 7.882, 18.171], [4.578, 7.082, 15.28], [0.666, 8.99, 16.478], [10.392, 0.037, 17.494], [6.017, 0.33, 14.76]]}, "structure_after_r2SCAN": {"cell_angstrom": [10.5, 10.5, 31.0], "elements": "O Si O O O O O O O O O O O Si Si Si O O Si Si O O O O Si Si O Si Si O Si O Si O O O O Si O Si Si O O O Si O O O O O Si O O O O O O O Si O Si O Si O O Si Si Si Si O O O O Hf O O O Hf O O O Hf O O Hf O O Hf Hf O O Hf O O O O Hf O O O O Hf Hf O Hf O Hf Hf O Hf O O O Hf O O Hf O O Hf O O O Hf Hf O Hf O O O O Hf Hf O O Hf O O O O O Hf O O O O O O O Zr Zr O Zr O Zr Zr O Zr O O O O Zr O O O O O Zr O Zr O O Zr O O O Zr O Zr", "tags": "100110001110111100110010000011100110110001111101011010011110000111001100121121222111221122211111122121222221211212221121221121112212211221112221111111111111111111111111111111111111", "positions_angstrom": [[8.053, 0.066, 11.376], [8.002, 7.991, 6.295], [7.133, 3.147, 7.666], [7.967, 6.488, 9.674], [7.504, 4.098, 11.975], [8.863, 3.274, 5.758], [6.727, 7.056, 5.908], [1.797, 2.548, 8.745], [9.557, 9.098, 12.959], [0.608, 4.449, 9.813], [3.185, 4.148, 13.925], [3.029, 1.208, 6.831], [1.322, 9.392, 11.705], [6.588, 0.752, 11.282], [8.687, 4.246, 13.111], [3.21, 3.798, 12.343], [7.755, 9.486, 5.633], [6.931, 1.698, 5.409], [5.968, 4.61, 11.915], [0.515, 2.324, 12.206], [6.109, 5.636, 8.041], [7.339, 0.576, 7.769], [8.896, 5.806, 13.472], [2.779, 5.827, 8.647], [5.842, 5.8, 6.454], [6.678, 1.872, 8.536], [9.803, 2.257, 8.214], [6.895, 0.259, 6.211], [4.747, 9.098, 9.753], [1.394, 6.916, 10.602], [2.221, 8.06, 11.381], [10.271, 7.116, 8.426], [10.006, 3.238, 6.895], [5.269, 1.959, 15.839], [5.718, 5.661, 13.161], [5.298, 10.439, 6.213], [4.796, 3.475, 12.019], [5.568, 5.848, 14.735], [10.113, 4.796, 7.341], [2.876, 5.554, 7.047], [8.895, 7.682, 9.084], [5.719, 5.44, 10.573], [6.877, 6.563, 15.386], [5.526, 10.21, 10.626], [8.498, 9.066, 11.65], [10.114, 3.559, 12.72], [8.03, 8.326, 7.88], [2.814, 4.887, 11.208], [1.516, 6.285, 6.462], [2.115, 2.596, 12.179], [0.5, 9.89, 12.992], [4.183, 9.732, 8.378], [6.204, 1.046, 12.826], [0.881, 2.665, 6.246], [4.234, 6.1, 6.323], [9.28, 8.63, 10.312], [1.923, 7.365, 15.999], [3.477, 8.548, 10.544], [1.888, 5.478, 10.011], [3.01, 3.944, 6.853], [10.464, 6.344, 7.002], [6.355, 4.455, 5.639], [4.367, 0.51, 7.416], [5.45, 4.465, 15.544], [0.031, 1.996, 10.695], [6.364, 6.372, 9.447], [2.219, 2.569, 7.165], [7.271, 3.165, 6.053], [0.36, 2.855, 9.393], [5.714, 7.848, 9.452], [9.401, 7.14, 5.996], [5.075, 1.674, 8.319], [7.186, 2.029, 21.804], [8.962, 10.03, 25.036], [3.693, 9.907, 21.651], [0.183, 1.477, 21.842], [5.461, 8.567, 23.643], [8.945, 5.811, 21.322], [1.962, 0.79, 23.456], [1.962, 3.315, 23.644], [7.212, 0.824, 25.412], [7.422, 8.561, 19.909], [2.214, 4.604, 19.516], [0.292, 5.314, 17.987], [7.211, 7.448, 23.932], [3.71, 6.075, 25.404], [5.581, 7.605, 20.134], [3.743, 3.28, 19.955], [1.962, 10.032, 25.037], [3.713, 8.883, 25.464], [8.96, 0.784, 23.453], [5.336, 0.543, 21.34], [7.201, 4.733, 21.591], [2.111, 7.127, 19.795], [8.086, 3.436, 14.362], [9.366, 9.602, 20.401], [7.166, 3.328, 20.079], [3.712, 0.824, 25.407], [1.962, 8.565, 23.645], [7.261, 7.656, 17.951], [5.462, 6.041, 23.451], [2.051, 5.747, 21.343], [3.712, 2.2, 23.937], [8.962, 3.31, 23.648], [5.462, 4.784, 25.033], [7.209, 3.634, 25.462], [3.71, 7.451, 23.934], [0.217, 3.779, 19.293], [7.211, 8.882, 25.459], [3.737, 8.505, 20.032], [3.644, 2.01, 21.696], [0.213, 3.631, 25.462], [7.404, 7.25, 21.758], [5.463, 10.033, 25.036], [8.963, 8.562, 23.644], [0.209, 6.072, 25.412], [8.796, 0.748, 21.376], [3.685, 7.197, 21.768], [8.965, 6.034, 23.452], [2.014, 0.76, 21.315], [1.956, 6.039, 23.454], [3.712, 3.634, 25.462], [0.26, 4.686, 21.265], [0.313, 8.293, 19.989], [0.211, 7.445, 23.938], [2.238, 9.938, 16.917], [5.488, 5.915, 21.312], [7.025, 9.978, 21.362], [0.212, 8.881, 25.464], [7.211, 6.075, 25.404], [3.075, 4.789, 16.922], [1.961, 4.783, 25.036], [7.21, 2.197, 23.938], [0.257, 7.239, 21.751], [1.167, 9.372, 14.37], [0.212, 2.196, 23.936], [5.462, 3.317, 23.642], [4.809, 10.15, 19.43], [3.747, 4.663, 21.563], [1.836, 2.069, 19.747], [5.464, 0.791, 23.455], [8.962, 4.782, 25.036], [0.21, 0.822, 25.408], [8.886, 2.02, 19.834], [3.73, 2.18, 18.014], [6.946, 9.04, 15.0], [5.484, 2.014, 19.939], [6.858, 1.925, 10.148], [-0.037, 2.448, 17.816], [9.033, 6.378, 17.555], [5.487, 1.036, 17.968], [2.722, 7.499, 12.814], [3.559, 3.311, 15.729], [4.005, 7.613, 17.984], [2.253, 6.341, 17.727], [8.734, 1.134, 17.825], [7.395, 10.371, 18.679], [7.132, 3.307, 16.036], [8.788, 4.58, 19.606], [7.447, 8.063, 12.3], [5.335, 9.957, 16.741], [6.999, 2.609, 18.061], [8.198, 7.551, 14.152], [2.028, 2.086, 15.882], [1.733, 9.73, 20.022], [9.424, 7.615, 15.864], [4.235, 9.854, 14.26], [8.191, 4.787, 16.896], [3.057, 8.326, 14.519], [9.002, 7.136, 19.7], [5.735, 8.041, 16.735], [7.753, 1.259, 16.07], [0.256, 0.968, 13.057], [1.716, 1.23, 17.58], [5.447, 4.56, 19.715], [0.365, 7.81, 18.055], [4.51, 6.999, 15.211], [0.555, 8.922, 16.373], [10.278, -0.05, 17.408], [5.946, 0.256, 14.689]]}, "run_times": ["melt and quench of 2 cells with the learned potential PET-MAD, 64 runs (180 atoms): 3,702 to 5,894 s each on 4 vCPUs (AMD EPYC, Intel Xeon).", "r²SCAN relaxation, 128 runs (180 atoms): 91 to 1,520 s each on 16 vCPUs (AMD EPYC, Intel Xeon).", "HSE06 single point, 4 runs (180 atoms): 464 to 622 s each on 16 vCPUs (AMD EPYC)."]}